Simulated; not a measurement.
{"title": "Mg dissolved in TiAl₃", "series": ["Guests in TiAl₃, on the Al site", "Guests in TiAl₃, on the Ti site", "Mg in intermetallic compounds, on a host atom's site"], "method": "Plane-wave PAW DFT in our DFT code, in a neutral periodic cell of the ideal crystal, of fixed size, at 0 K, with no zero-point energy or spin–orbit coupling. The learned potential PET-MAD-S 1.6 proposed starting structures, and gives none of the values. r²SCAN relaxed them with quicker settings: a 2×2×2 k-mesh, a smearing of 0.2 eV, coarser grids, larger cores for a host's late metals, and plane waves that fade out around 390 eV. r²SCAN's energies are single points at those structures, on a 6×6×5 mesh (interpolated from a coarser one) with that cutoff at 390 eV and a search for lower electronic and magnetic states, and are extrapolated from a smearing of 0.1 eV to none. PBEsol, RPBE and optB86b-vdW gave single points on the coarse mesh, with spin only where r²SCAN has moments and with those structures stretched to each one's own lattice, and take r²SCAN's correction for the mesh.", "definitions": "A solution energy is that of putting one guest atom in the crystal, and is positive where that costs energy. The guest comes from hexagonal close-packed Mg. A removed host atom goes to a reservoir at either of two limits. Each is where the host meets that pure element (hexagonal close-packed Ti; face-centred cubic Al) or, if that comes first, where the other element's vacancies cost nothing. Each method has its own limits, which are named as in r²SCAN. These are outer bounds, which ignore antisites, the host's other compounds and any that the guest would form. A relaxation volume is by how much the defect would swell the crystal at a fixed shape (which the bulk modulus also assumes), from the cell's pressure. The strain energy is roughly what that swelling would take off the solution energy, and hasn't been taken off. A route's highest saddle includes the making of any vacancy, and so is its activation energy in equilibrium, along its easiest direction. Routes and sites that aren't listed aren't compared, and may be lower.", "known_errors": "These solution energies haven't been checked against measurements. In compounds, activation energies were on average 51% off the measured ones, and 9 of 10 were too high. That misses our mark for the values. In tests, a final mesh 1.6 times as dense moved 9 solution energies by 0.03 eV on average (0.9% of their size, and 0.06 eV at most). Cells of twice the size moved 15 solution energies by 0.05 eV on average (1.4% of their size, and 0.19 eV at most). VASP in our DFT code's place moved 9 solution energies by 0.01 eV on average (0.3% of their size, and 0.03 eV at most).", "doubts": ["Some of these results are doubtful; see the notes after them."], "host": {"name": "TiAl₃", "structure": "TiAl₃ type", "space_group": "I4/mmm (139)", "r²SCAN lattice constants, Å": [3.825, 3.825, 8.56], "r²SCAN bulk modulus, GPa": 115, "supercell": "108 sites, at least 11.48 Å from their images", "formation energy, eV per atom": {"r²SCAN": -0.44, "PBEsol": -0.4, "RPBE": -0.39, "optB86b-vdW": -0.4}, "r²SCAN mean Bader charges, e": {"Ti": 0.9, "Al": -0.3}, "r²SCAN chemical potentials, in eV from the pure elements'": {"Ti-rich": {"Ti": 0.0, "Al": -0.58}, "Al-rich": {"Ti": -1.74, "Al": 0.0}}}, "sites": {"on the Ti site": {"solution energy, eV": {"against pure Ti": {"r²SCAN": 2.17, "PBEsol": 2.06, "RPBE": 1.98, "optB86b-vdW": 2.01}, "Ti-rich": {"r²SCAN": 2.17, "PBEsol": 2.06, "RPBE": 1.98, "optB86b-vdW": 2.01}, "Al-rich": {"r²SCAN": 0.43, "PBEsol": 0.44, "RPBE": 0.43, "optB86b-vdW": 0.39}}, "agreement": "r²SCAN, PBEsol, RPBE and optB86b-vdW put its value against pure Ti from 1.98 to 2.17 eV, a spread of 9% of r²SCAN's value.", "in r²SCAN": {"guest's nearest atoms' distances, Å": {"Al": [2.76, 2.76, 2.76, 2.76, 2.93, 2.93, 2.93, 2.93, 2.93, 2.93, 2.93, 2.93]}, "guest's Bader charge, e": 1.58, "guest's Bader volume, Å³": 5.6, "guest's moment, μB": 0.0, "relaxation volume, Å³": 5.9, "those distances in the perfect crystal, Å": {"Al": [2.71, 2.71, 2.71, 2.71, 2.87, 2.87, 2.87, 2.87, 2.87, 2.87, 2.87, 2.87]}, "guest's distance from the site, Å": 0.0, "largest move of a host atom, Å": 0.07, "strain energy of the fixed cell, eV": 0.01, "atoms around the guest (x y z from it, Å)": "Al -1.95 -1.95 0.00; Al 1.95 1.95 0.00; Al -1.95 1.95 0.00; Al 1.95 -1.95 0.00; Al 0.00 -1.97 2.17; Al -1.97 0.00 -2.17; Al 0.00 -1.97 -2.17; Al 0.00 1.97 -2.17; Al 0.00 1.97 2.17; Al -1.97 0.00 2.17; Al 1.97 0.00 2.17; Al 1.98 0.00 -2.17"}}, "on the Al site": {"solution energy, eV": {"against pure Al": {"r²SCAN": 1.06, "PBEsol": 1.02, "RPBE": 0.96, "optB86b-vdW": 0.98}, "Ti-rich": {"r²SCAN": 0.48, "PBEsol": 0.48, "RPBE": 0.44, "optB86b-vdW": 0.44}, "Al-rich": {"r²SCAN": 1.06, "PBEsol": 1.02, "RPBE": 0.96, "optB86b-vdW": 0.98}}, "agreement": "r²SCAN, PBEsol, RPBE and optB86b-vdW put its value against pure Al from 0.96 to 1.06 eV, a spread of 9% of r²SCAN's value.", "in r²SCAN": {"guest's nearest atoms' distances, Å": {"Ti": [2.78, 2.78, 2.78, 2.78], "Al": [2.88, 2.88, 2.88, 2.88, 2.88, 2.88, 2.88, 2.88]}, "guest's Bader charge, e": 1.48, "guest's Bader volume, Å³": 5.8, "guest's moment, μB": 0.0, "relaxation volume, Å³": 5.0, "those distances in the perfect crystal, Å": {"Ti": [2.71, 2.71, 2.71, 2.71], "Al": [2.87, 2.87, 2.87, 2.87, 2.87, 2.87, 2.87, 2.87]}, "guest's distance from the site, Å": 0.0, "largest move of a host atom, Å": 0.08, "strain energy of the fixed cell, eV": 0.01, "atoms around the guest (x y z from it, Å)": "Ti 1.97 -1.97 0.00; Ti 1.97 1.97 0.00; Ti -1.97 -1.97 0.00; Ti -1.97 1.97 0.00; Al 1.92 0.00 -2.14; Al 0.00 -1.93 -2.14; Al 1.92 0.00 2.14; Al 0.00 1.93 -2.14; Al -1.93 0.00 -2.14; Al 0.00 -1.93 2.14; Al 0.00 1.93 2.14; Al -1.93 0.00 2.14", "each Wyckoff site's energy over the lowest, with the quicker settings, eV": [["2b", 0.0], ["4d", 0.17]]}}}, "compared": {"Ti-rich": {"lowest of these sites": {"r²SCAN": "Al site", "PBEsol": "Al site", "RPBE": "Al site", "optB86b-vdW": "Al site"}, "each route's highest saddle over the guest on its lowest site, eV": {"by Al vacancies": {"r²SCAN": 2.94, "PBEsol": 2.78, "RPBE": 2.57, "optB86b-vdW": 2.62}}}, "Al-rich": {"lowest of these sites": {"r²SCAN": "Ti site", "PBEsol": "Ti site", "RPBE": "Ti site", "optB86b-vdW": "Ti site"}, "each route's highest saddle over the guest on its lowest site, eV": {"by Al vacancies": {"r²SCAN": 4.15, "PBEsol": 3.89, "RPBE": 3.62, "optB86b-vdW": 3.74}}}}, "notes_on_the_results": {"doubts": ["The route by Al vacancies has doubts, which its own record lists."]}, "run_times": ["r²SCAN relaxation of the perfect supercell, in our DFT code (108 atoms): 36 s on 16 vCPUs (AMD EPYC).", "r²SCAN single points at the full cutoff, on the fine mesh with a search for lower electronic states, and on the coarse mesh, in our DFT code, 3 runs (108 atoms): 503 to 1,229 s each on 16 vCPUs (AMD EPYC, Intel Xeon).", "single points in PBEsol, RPBE, optB86b-vdW, in our DFT code, 3 runs (108 atoms): 72 to 367 s each on 8 vCPUs (AMD EPYC, Intel Xeon).", "relaxations of a reference crystal or molecule in each functional, in our DFT code, 8 runs (1 to 4 atoms): 5 to 43 s each on 8 vCPUs (AMD EPYC, Intel Xeon).", "a search for single sites' forms with the learned potential PET-MAD-S 1.6, which only proposes structures, 2 runs (108 atoms): 50 to 68 s each on 4 vCPUs (AMD EPYC).", "r²SCAN relaxations of one site, in our DFT code, 2 runs (108 atoms): 38 to 56 s each on 8 vCPUs (AMD EPYC)."]}